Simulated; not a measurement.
{"formula": "Pd6ScO8", "space_group": "Fm-3m", "property": "relaxed structure and formation energy", "method": {"name": "r²SCAN", "program": "dft", "known_error": "On oxides and halides in our tests, it missed measured formation enthalpies by 0.07 eV per atom and volumes by 1% on average. Its competing phases and elements may have used any of our builds. Put on one zero, their energies agreed within 0.13 meV per atom in nine of ten, but about one magnetic run in fifty ended in another state."}, "notes": ["A learned potential took the relaxation's first steps, and DFT finished it. No distortion of lower symmetry was looked for, except any that an order of spins or orbitals brings, so the crystal may be unstable against one.", "The hull is built from a list of measured and predicted phases of these elements, in the same method. Most of those were relaxed by a learned potential and then loosely by DFT, which in a few left the potential's cell as it was.", "In our tests the cohesive energies of 22 transition metals missed by 0.4 eV per atom on average, and a compound carries its elements' errors in proportion.", "The states at the Fermi level are averaged over about 0.1 eV.", "The formation energy is relative to fcc Pd (ferromagnetic in r²SCAN, unlike the real metal; the moments lower that metal by about 10 meV per Pd atom), hcp Sc (ferromagnetic in r²SCAN, unlike the real metal; the moments lower that metal by about 40 meV per Sc atom) and O₂ molecules.", "Our list of phases has no other structure of this formula, so none was compared."], "structure": {"cell": {"a": 9.475}, "sites": [["Pd", "24d", 0, 0.25, 0.25], ["Sc", "4a", 0, 0, 0], ["O", "32f", 0.1363, 0.1363, 0.1363]], "relaxed_in": "r²SCAN", "before_relaxation": {"source": "a guess, made by putting other elements into another crystal's structure, and relaxing or resizing it with learned potentials", "space_group": "Fm-3m", "cell": {"a": 9.482}, "sites": [["Pd", "24d", 0, 0.25, 0.25], ["Sc", "4a", 0, 0, 0], ["O", "32f", 0.1364, 0.1364, 0.1364]]}}, "values": {"formation_energy_eV_per_atom": -1.108, "energy_above_hull_meV_per_atom": 20, "cohesive_energy_eV_per_atom": 4.53, "band_gap_eV": 0.0, "states_at_fermi_level_per_eV_per_atom": 0.54, "unenhanced_sommerfeld_coefficient_mJ_per_K2_per_mol_of_atoms": 1.26, "density_g_per_cm3": 6.34, "volume_Å3_per_atom": 14.18, "magnetic_order": "none", "dimensions_of_bonding": 3, "is_polar": false, "nearest_neighbours_Å": {"Pd–O": 2.0, "Sc–O": 2.24}, "neighbours": {"Pd": "4 O at 2.00 Å [PdO₄ square, angles 81 to 99°]", "Sc": "8 O at 2.24 Å [ScO₈ cube]", "O": "3 Pd at 2.00 Å and 1 Sc at 2.24 Å"}, "shortest_distances_of_other_pairs_Å": {"Pd–Pd": 3.35, "Pd–Sc": 3.35}, "lowest_mixture_of_other_formulas": [{"formula": "PdO", "space_group": "P4_2/mmc", "share_of_atoms": 0.733, "formation_energy_eV_per_atom": -0.586, "structure_is_from": "the Materials Project"}, {"formula": "Pd2Sc2O7", "space_group": "Fd-3m", "share_of_atoms": 0.183, "formation_energy_eV_per_atom": -2.055, "structure_is_from": "Alexandria"}, {"formula": "Sc2O3", "space_group": "Ia-3", "share_of_atoms": 0.083, "formation_energy_eV_per_atom": -3.857, "structure_is_from": "the Materials Project"}], "energy_above_that_mixture_meV_per_atom": 20}, "notes_on_the_results": {"notes": ["Through its 4 O, Pd shares edges with 2 Sc, and corners with 8 Pd (Pd–O–Pd 114°). Through its 8 O, Sc shares edges with 12 Pd.", "The relaxed crystal is itself among the listed phases, one built by analogy with a form of TlPd₆O₈.", "No lower state came from starting with parallel or opposed spins.", "Its Fermi level lies about 0.2 eV below a gap of about 1.5 eV, with 1 hole between them for every 15 atoms."]}, "run_times": {"relaxation_and_ground_state": ["The learned potential PET-MAD, first guess at the structure, which DFT may not use (15 atoms): 8 s on 4 vCPUs (AMD EPYC).", "r²SCAN single point, 8 runs (15 atoms): from 6 s (5×5×5 k-mesh, light settings) to 18 s (5×5×5 k-mesh, spin-polarised, light settings) on 4 vCPUs (AMD EPYC), summing to 90 s.", "r²SCAN single point, 3 runs (30 atoms, 64 k-points, spin-polarised, light settings): 27 to 57 s each on 16 vCPUs (AMD EPYC), summing to 2.1 min.", "r²SCAN relaxation (15 atoms, 6×6×6 k-mesh, 5 steps): 8 s on 16 vCPUs (AMD EPYC).", "r²SCAN single point with band energies (15 atoms, 6×6×6 k-mesh, bands at 45 k-points): 14 s on 4 vCPUs (AMD EPYC).", "Together these used 43 vCPU-minutes."]}}